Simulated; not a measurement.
{"formula": "Fe2TaTe3", "space_group": "P2_1/m", "property": "lattice thermal conductivity", "of": {"temperature_K": 600}, "method": {"name": "the phonons' Boltzmann equation with three-phonon, four-phonon and isotope scattering but none by electrons or spins, and wave-like tunnelling between branches, on forces from r²SCAN+rVV10", "program": "The DFT code, phono3py 4.13 and FourPhonon 1.3, with our own scripts for the force constants", "known_error": "In our test on six metals, against the lattice's part in published calculations that have the electrons' scattering, three came within 15% and three were about 2 to 4 times too high, and four carbides and nitrides that we checked for their high values were 4 to 9 times too high."}, "notes": ["The crystal is taken as perfectly ordered, and any mixing of its elements on one kind of site, as in a solid solution, would usually lower the conductivity, and greatly if their masses differ widely.", "The conductivity is a mean over directions, for the perfect lattice as it is at 0 K, whether or not that survives to this temperature.", "The force constants were fitted to the forces in 118 randomly displaced supercells, without the long-range forces of Born charges, which need a gap.", "Across weak bonds the value is the least sure: in three layered crystals, other random supercells moved it by 11 to 24%, and the ratio of the best direction to the worst by up to 37%.", "The forces are those of the ferrimagnetic state that was calculated, at 0 K. Heat that the spins carry is left out, and so is their scattering of phonons. That scattering would lower the lattice's part, above all where the spins are disordered.", "The strongest bonds set the cubic forces' share, which says little of a loosely held atom.", "The carriers' medians are weighted by the heat that each mode carries, and that of the free path needn't be the product of the other two. These medians follow whichever modes still carry the heat, so more scattering can raise them.", "The carriers' speed along a direction is only its part that way, and the figures that name no direction are of the mean.", "Branches are counted from the lowest at each wavevector.", "The phonons' mesh has 833 wavevectors, and a listed mode's share of the heat is that of all its equivalent wavevectors together. The modes nearest Γ also stand for the longer waves that the mesh misses, so their shares, and those of the lowest frequencies, depend on the mesh.", "Tunnelling between branches is in the conductivity, and is left out of the shares of the heat and of the medians.", "An element's sites are numbered in the order in which the structure lists them.", "The heat capacity and the diffusivity too are the vibrations' alone.", "The supercells' electrons are smeared by 0.2 eV, which weakens any anomaly that comes from the Fermi surface.", "Wavevectors q are in the reciprocal axes of the conventional cell.", "The values leave out spin–orbit coupling.", "The remaining notes are on the crystal's structure and ground state.", "r²SCAN+rVV10 can give a metal moments that are too large, or that the real one lacks, and can choose the wrong order.", "r²SCAN puts the magnetic metals Cr, Fe and Co too low in energy beside many of their compounds, so this crystal's energy above the hull may be too high."], "caution": "Some of these results are doubtful; see the notes after them.", "values": {"conductivity_W_per_m_K": 1.4, "conductivity_by_axis_W_per_m_K": {"a": 0.74, "b": 1.8, "c": 1.2}, "principal_conductivities_W_per_m_K": [0.45, 1.8, 1.9], "isotopically_pure_conductivity_W_per_m_K": 1.4, "conductivity_in_100_nm_grains_W_per_m_K": 1.1, "conductivity_by_axis_within_one_100_nm_grain_W_per_m_K": {"a": 0.51, "b": 1.5, "c": 0.85}, "frequency_below_which_heat_is_carried_in_100_nm_grains_cm-1": {"50%": 35, "90%": 74}, "percent_of_heat_by_the_lowest_three_branches_in_100_nm_grains": 69, "lattice_thermal_diffusivity_mm2_per_s": 0.8, "isochoric_heat_capacity_MJ_per_m3_K": 1.72, "heat_carriers": {"median_free_path_nm": 23, "median_speed_km_per_s": 1.6, "median_lifetime_ps": 12, "percent_of_heat_capacity_that_carries_half_the_heat": 1.1}, "heat_carriers_along_the_best_direction": {"median_speed_km_per_s": 1.5, "median_lifetime_ps": 13, "percent_of_heat_capacity_that_carries_half_the_heat": 0.51}, "heat_carriers_along_the_worst_direction": {"median_speed_km_per_s": 1.0, "median_lifetime_ps": 32, "percent_of_heat_capacity_that_carries_half_the_heat": 0.11}, "frequency_below_which_heat_is_carried_cm-1": {"50%": 29, "90%": 68}, "percent_of_heat_by_frequency_cm-1": {"0 to 10": 5, "10 to 20": 21, "20 to 30": 25, "30 to 40": 18, "40 to 50": 11, "50 to 60": 6, "60 to 70": 5, "70 to 80": 3, "80 to 90": 1, "over 90": 5}, "percent_of_heat_by_branch": {"1": 28, "2": 21, "3": 26, "4": 7, "5": 6, "6": 3, "7 to 36": 9}, "modes_that_carry_the_most_heat": [{"branch": 3, "at": "q = (1/7, 1/17, 0)", "equivalent_wavevectors": 4, "frequency_cm-1": 25, "speed_km_per_s": 3.3, "lifetime_ps": 19, "percent_of_heat": 1.9}, {"branch": 3, "at": "q = (1/7, 0, 0)", "equivalent_wavevectors": 2, "frequency_cm-1": 18, "speed_km_per_s": 3.3, "lifetime_ps": 28, "percent_of_heat": 1.7}, {"branch": 3, "at": "q = (0, 1/17, 1/7)", "equivalent_wavevectors": 4, "frequency_cm-1": 24, "speed_km_per_s": 3.4, "lifetime_ps": 17, "percent_of_heat": 1.6}, {"branch": 3, "at": "q = (0, 0, 1/7)", "equivalent_wavevectors": 2, "frequency_cm-1": 17, "speed_km_per_s": 3.6, "lifetime_ps": 29, "percent_of_heat": 1.6}, {"branch": 1, "at": "q = (0, 1/17, 1/7)", "equivalent_wavevectors": 4, "frequency_cm-1": 10, "speed_km_per_s": 1.5, "lifetime_ps": 68, "percent_of_heat": 1.2}, {"branch": 3, "at": "q = (1/7, 1/17, −2/7)", "equivalent_wavevectors": 4, "frequency_cm-1": 27, "speed_km_per_s": 2.9, "lifetime_ps": 20, "percent_of_heat": 1.2}, {"branch": 1, "at": "q = (0, 0, 1/7)", "equivalent_wavevectors": 2, "frequency_cm-1": 7, "speed_km_per_s": 1.5, "lifetime_ps": 120, "percent_of_heat": 1.1}, {"branch": 3, "at": "q = (1/7, 0, −1/7)", "equivalent_wavevectors": 2, "frequency_cm-1": 14, "speed_km_per_s": 2.0, "lifetime_ps": 52, "percent_of_heat": 1.1}], "heat_capacity_weighted_anharmonic_linewidth_percent_of_frequency": 4.2, "cubic_forces_at_classical_thermal_displacements_percent_of_harmonic": 27, "four_phonon_percent_of_heat_carrying_phonons_scattering": 9, "tunnelling_percent_of_conductivity": 8}, "structure": {"cell": {"a": 7.886, "b": 3.675, "c": 10.382, "beta": 107.92}, "sites": [["Fe", "2e", 0.0353, 0.25, 0.4408], ["Fe", "2e", 0.5908, 0.25, 0.0869], ["Ta", "2e", 0.2351, 0.25, 0.7098], ["Te", "2e", 0.5962, 0.25, 0.834], ["Te", "2e", 0.7116, 0.25, 0.4883], ["Te", "2e", 0.9409, 0.25, 0.173]], "relaxed_in": "r²SCAN+rVV10", "starting_structure": "a guess, made by putting other elements into another crystal's structure, and relaxing or resizing it with learned potentials"}, "ground_state": {"method": "r²SCAN+rVV10", "program": "dft", "energy_above_hull_meV_per_atom": 21, "magnetic_order": "ferrimagnetic", "kind_of_order_is_decided_in_this_method": false}, "notes_on_the_results": {"notes": ["The direction of the lowest principal value lies 27° from a.", "In r²SCAN+rVV10 the crystal has no gap, or one of under 0.1 eV. Heat that electrons carry, which is most of a good metal's, is left out, and so is their scattering of phonons. In our test, InAs, InSb and black phosphorus, whose calculated gaps are under 0.1 eV, came within 13% of their measured conductivities. Cu, TiC and θ-TaN came within 15% of the lattice's part in published calculations that have that scattering, but W was 4 times as high. Al was about 2 to 3.5 times as high as published even without it. TiN, HfN, TaC and NbC, which were checked for their high values, were 4 to 9 times as high as published lattice parts.", "The conductivity would be 10% higher without four-phonon scattering, and 1% lower in the relaxation-time approximation.", "Our own correction for the longest sound waves, which phono3py's mesh samples poorly, gives 9% of the conductivity.", "The grains' walls are taken to scatter every phonon. The conductivity in grains includes 0.11 W/(m K) of tunnelling, which was calculated again with the walls' scattering added to the modes' widths. The values by axis within one grain include tunnelling.", "Tunnelling isn't calculated again for the mean values without four-phonon scattering and with one isotope of each element, but is held at 0.11 W/(m K).", "By the fitted force constants, the lowest optical mode at Γ is 52 cm⁻¹, moving the atoms mostly along a, with 54% of its kinetic energy on Te (27% on Te3 and 18% on Te1) and 41% on Ta; and the lowest mode of the waves that double the cell, at q = (1/2, 0, 1/2), is 17 cm⁻¹, moving the atoms mostly along b, with 56% of its kinetic energy on Te (19% on Te2 and 19% on Te1), 27% on Ta and 17% on Fe. Under 40 cm⁻¹ the fit can be off by tens of cm⁻¹, and can hide a weak instability. A mode can be low because its atoms are heavy, so these shares needn't show which atom is held most loosely.", "At 600 K its phonons are strongly damped. Heat then also shifts their frequencies, which is left out, and can change the value by a third or more.", "A separate calculation of its harmonic spectrum, by frozen waves, found no imaginary mode at its own wavevectors.", "The remaining notes are on the crystal's structure and ground state.", "The magnetic order is undecided, since the lowest states are too close to rank with confidence."]}, "run_times": {"this_property": ["Drawing of randomly displaced supercells: 2 s on 4 vCPUs (AMD EPYC).", "r²SCAN+rVV10 single point, 122 runs (spin-polarised): from 53 s (36 atoms, 3×3×3 k-mesh) to 3.9 min (60 atoms, 40 k-points) on 16 vCPUs, summing to 3.6 h.", "phono3py and FourPhonon, phonon Boltzmann transport with three-phonon scattering and randomly sampled four-phonon processes, after a fit of force constants to given forces (12 atoms, 833 three-phonon q-points): 6.3 min on 16 vCPUs (AMD EPYC).", "Together these used 59 vCPU-hours."]}}